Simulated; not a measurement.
{"formula": "ZrI2", "space_group": "P-1", "property": "orbital make-up of the electronic states", "method": {"name": "r²SCAN+rVV10, with Löwdin's projections of the states", "program": "our DFT code", "known_error": "In our tests on 61 crystals, our DFT code and VASP agreed within 0.05 eV on a centre and 1 point on a share nine times in ten, but another choice of orbitals often changes a share by 10 to 60% of itself, and typically moves a centre by 0.1 eV, or by 0.3 for an early metal's d and 0.7 for a metal's p."}, "notes": ["Our DFT code projects the states on free atoms' orbitals, made orthogonal by Löwdin's method, and our own script averages over energy, so counts and shares are approximate.", "A shell's centre is the mean energy of the middle 80% of its filled states, over all its element's atoms, and its marks are the means around their 10% and 90% points. Its count includes its share of the bonds, so a formally empty shell has one too.", "Energies are from the valence-band top, and states are counted down to −17 eV. A shell may have gaps between its marks, so its centre is a mean and needn't be a level. Weight in a distant band can pull a mark far out, and the centre too.", "The shares of the highest filled and the lowest empty state are means over any states that are degenerate with them. Those within 0.3 eV can differ, since a flatter band nearby can outweigh that state.", "The rest of the states lies in shells that aren't named, such as most elements' outer s, or in no orbital, as between the atoms. Most metals' empty p shells aren't projected on, so their neighbours' counts and shares take in part of that weight.", "These states are calculated without spin–orbit coupling, which would split I 5p.", "The remaining notes are on the crystal's structure and ground state.", "Without a U, the gap in r²SCAN+rVV10 of a compound with moments on an open d shell can be several times too narrow.", "r²SCAN+rVV10 can choose the wrong magnetic order, or give one to a crystal that really has none."], "caution": "The crystal's structure or ground state is in some doubt; see the notes after the results.", "values": {"filled_shells": {"Zr 4d": {"electrons_per_atom": 3.0, "centre_eV": -1.71, "lower_mark_eV": -5.9, "upper_mark_eV": -0.1}, "I 5p": {"electrons_per_atom": 5.2, "centre_eV": -3.12, "lower_mark_eV": -4.6, "upper_mark_eV": -1.6}}, "shares_within_0.3_eV_of_the_valence_band_top_percent": {"Zr 4d": 84, "I 5p": 10, "the rest": 6}, "shares_within_0.3_eV_of_the_conduction_band_bottom_percent": {"Zr 4d": 77, "I 5p": 18, "the rest": 6}, "shares_of_the_highest_filled_state_percent": {"Zr 4d": 84, "I 5p": 11, "the rest": 5}, "shares_of_the_lowest_empty_state_percent": {"Zr 4d": 80, "I 5p": 14, "the rest": 6}}, "structure": {"cell": {"a": 9.008, "b": 9.078, "c": 9.195, "alpha": 107.22, "beta": 107.54, "gamma": 107.25}, "sites": [["Zr", "2i", 0.0258, 0.078, 0.2358], ["Zr", "2i", 0.099, 0.2939, 0.0335], ["Zr", "2i", 0.2958, 0.0324, 0.0966], ["I", "2i", 0.0769, 0.224, 0.6982], ["I", "2i", 0.144, 0.4455, 0.3738], ["I", "2i", 0.2337, 0.685, 0.0796], ["I", "2i", 0.3082, 0.9218, 0.769], ["I", "2i", 0.3745, 0.1466, 0.4476], ["I", "2i", 0.4634, 0.3831, 0.1543]], "relaxed_in": "r²SCAN+rVV10", "starting_structure": "a calculated one from the Materials Project"}, "ground_state": {"method": "r²SCAN+rVV10", "program": "our DFT code", "energy_above_hull_meV_per_atom": 59, "magnetic_order": "antiferromagnetic", "kind_of_order_is_decided_in_this_method": false}, "notes_on_the_results": {"notes": ["The remaining notes are on the crystal's structure and ground state.", "The crystal's relaxation began in space group R-3 with 18 atoms in the primitive cell, and didn't keep that symmetry.", "The crystal lies 59 meV per atom above another structure of this formula, a measured one (COD 1537359) in space group P2_1/m.", "Against the structure on which the magnetic orders were first compared, the lowest one's relaxation strains the crystal by up to 1.7% and shifts atoms by up to 0.34 Å."]}, "run_times": {"this_property": ["Our DFT code, r²SCAN+rVV10 single point with density of states (18 atoms, 4×4×4 k-mesh, 7×7×7 k-mesh for the density of states, spin-polarised): 33 min on 16 vCPUs (Intel Xeon)."]}}